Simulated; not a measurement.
{"formula": "Hf2Te", "space_group": "C2/m", "property": "Bader charges", "method": {"name": "r²SCAN, with Bader's analysis of the density", "program": "our DFT code", "known_error": "In our tests on over 100 crystals, our DFT code's and VASP's mean charges of an element differed by 0.01 e in the median, and by about 0.3 e at most, in perchlorates, where our DFT code's match a calculation with all the electrons."}, "notes": ["Sites are numbered by element in the order of the structure's list, and are given only where an element's atoms differ by 0.05 e or more.", "A Bader charge is not an oxidation state: in a salt it's usually smaller, and in an alloy it also counts how the atoms share the space.", "Our own script averages the atoms' charges, and gives any maximum of the density on a bond between two like atoms of a non-metal or metalloid to those atoms.", "Electrons between the atoms, as in an electride, count as an atom's unless the density has a maximum there.", "The values leave out spin–orbit coupling."], "caution": "The crystal's structure or ground state is in some doubt; see the notes after the results.", "structure": {"cell": {"a": 15.244, "b": 3.751, "c": 10.094, "beta": 90.49}, "sites": [["Hf", "4i", 0.0882, 0, 0.4239], ["Hf", "4i", 0.2209, 0, 0.1267], ["Hf", "4i", 0.2502, 0, 0.6164], ["Hf", "4i", 0.4106, 0, 0.3425], ["Te", "4i", 0.1338, 0, 0.8699], ["Te", "4i", 0.4169, 0, 0.8007]], "relaxed_in": "r²SCAN", "starting_structure": "a calculated one from the Materials Project"}, "values": {"mean_charges_e": {"Hf": 0.6, "Te": -1.21}, "charges_of_unlike_sites_e": {"Hf1": 0.2, "Hf2": 1.05, "Hf3": 0.46, "Hf4": 0.72}, "mean_basin_volumes_Å3": {"Hf": 19.6, "Te": 32.9}}, "ground_state": {"method": "r²SCAN", "program": "our DFT code", "energy_above_hull_meV_per_atom": 18, "magnetic_order": "none"}, "notes_on_the_results": {"notes": ["The remaining notes are on the crystal's structure and ground state.", "Learned potentials relaxed some other structures of this formula and put them higher, and DFT didn't calculate them, so one may still be lower."]}, "run_times": {"this_property": ["Our DFT code, r²SCAN single point with Bader charges (12 atoms, 320 k-points): 27 s on 16 vCPUs (AMD EPYC)."]}}